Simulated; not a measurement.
{"formula": "Pd14CuSb", "space_group": "Amm2", "property": "plasma frequency and Fermi velocity", "method": {"name": "r²SCAN", "program": "The DFT code and BoltzTraP2 26.3.1", "known_error": "In our tests on 28 metals, its plasma frequencies missed the measured ones by 13% in the median and were mostly too high, most of all in the magnets Fe and FeSn, at 1.7 and 2.6 times the measured."}, "notes": ["BoltzTraP2 interpolated the bands from 7443 irreducible k-points. The sums over the Fermi surface are at 300 K, without spin–orbit coupling. The plasma frequency is Drude's, unscreened. All electrons are taken to have one mean free path λ, which isn't calculated. Correlations that make electrons heavier are left out.", "These are the figures of the magnetic order that is given, and can change much with that order."], "caution": "The crystal's structure or ground state is in some doubt; see the notes after the results.", "values": {"plasma_frequency_eV": 3.22, "rms_fermi_velocity_1e5_m_per_s": 2.28, "resistivity_times_mean_free_path_1e-16_ohm_m2": 13.1, "lowest_plasma_frequency_eV": 2.5, "highest_plasma_frequency_eV": 3.68, "resistivity_times_mean_free_path_along_best_axis_1e-16_ohm_m2": 10.2, "resistivity_times_mean_free_path_along_worst_axis_1e-16_ohm_m2": 19.9, "spin_polarisation_of_current_percent": 4}, "structure": {"cell": {"a": 9.052, "b": 5.616, "c": 9.48}, "sites": [["Pd", "2a", 0, 0, 0], ["Pd", "2a", 0, 0, 0.4987], ["Pd", "4c", 0.2466, 0, 0.6721], ["Pd", "4c", 0.25, 0, 0.1742], ["Pd", "4d", 0, 0.2492, 0.2504], ["Pd", "4e", 0.5, 0.2494, 0.6037], ["Pd", "8f", 0.2567, 0.2484, 0.4221], ["Cu", "2b", 0.5, 0, 0.3487], ["Sb", "2b", 0.5, 0, 0.85]], "relaxed_in": "r²SCAN", "starting_structure": "a calculated one from the Alexandria database"}, "ground_state": {"method": "r²SCAN", "program": "dft", "energy_above_hull_meV_per_atom": 30, "magnetic_order": "ferromagnetic", "kind_of_order_is_decided_in_this_method": false}, "notes_on_the_results": {"notes": ["The plasma frequency is 3.68 eV along b, 3.37 along c and 2.50 along a, with a root mean square of 3.22.", "The resistivity times λ is 10.2 × 10⁻¹⁶ Ω m² along b, 12.3 along c and 19.9 along a, with a harmonic mean of 13.1.", "The mean plasma frequency is 2.32 eV for the majority spin and 2.23 eV for the minority spin, which add in squares. In these sums the two spins have 0.29 and 0.86 states per eV and atom, with root-mean-square velocities of 3.28 and 1.83 × 10⁵ m/s. With one relaxation time, the current's spin polarisation is 4%, in favour of the majority spin.", "The remaining notes are on the crystal's structure and ground state.", "The magnetic order is undecided, since the lowest states are too close to rank with confidence. DFT often gives a metal weak moments that the real one lacks, so this one's may not be real."]}, "run_times": {"this_property": ["r²SCAN single point with band energies, 57 runs (16 atoms, 960 k-points, spin-polarised): from 93 s (bands at 160 k-points) to 6.2 min (bands at 266 k-points) on 16 vCPUs, summing to 2.6 h.", "BoltzTraP2, band interpolation and Boltzmann transport, 5 runs (16 atoms): from 11 s (40 bands, 72 irreducible k-points) to 61 s (41 bands, 2,712 irreducible k-points) on 4 vCPUs (Intel Xeon), summing to 1.9 min.", "BoltzTraP2, band interpolation and Boltzmann transport (16 atoms, 41 bands, 7,443 irreducible k-points): 3.9 min on 32 vCPUs (Intel Xeon).", "Together these used 44 vCPU-hours."]}}